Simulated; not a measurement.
{"formula": "CrMnIrGa", "space_group": "F-43m", "property": "orbital make-up of the electronic states", "method": {"name": "r²SCAN, with Löwdin's projections of the states", "program": "our DFT code", "known_error": "In our tests on 61 crystals, our DFT code and VASP agreed within 0.05 eV on a centre and 1 point on a share nine times in ten, but another choice of orbitals often changes a share by 10 to 60% of itself, and typically moves a centre by 0.1 eV, or by 0.3 for an early metal's d and 0.7 for a metal's p."}, "notes": ["Our DFT code projects the states on free atoms' orbitals, made orthogonal by Löwdin's method, and our own script averages over energy, so counts and shares are approximate.", "A shell's centre is the mean energy of the middle 80% of its filled states, over all its element's atoms, and its marks are the means around their 10% and 90% points. Its count includes its share of the bonds, so a formally empty shell has one too.", "Energies are from the Fermi level, and states are counted down to −12 eV, or −17 for Cr 3d, Ga 4s and Ga 4p. A shell may have gaps between its marks, so its centre is a mean and needn't be a level. Weight in a distant band can pull a mark far out, and the centre too.", "Densities of states are of both spins, and are converged to about 5%, except beside narrow peaks and in dips. Those at the Fermi level are averaged over about 0.1 eV, so beside a steep edge they take in its tail.", "The rest of the states lies in shells that aren't named, such as most elements' outer s, or in no orbital, as between the atoms. Most metals' empty p shells aren't projected on, so their neighbours' counts and shares take in part of that weight.", "These states are calculated without spin–orbit coupling, which would split Ir 5d.", "The remaining notes are on the crystal's structure and ground state.", "r²SCAN can give a metal moments that are too large, or that the real one lacks, and can choose the wrong order."], "values": {"filled_shells": {"Cr 3d": {"electrons_per_atom": 5.1, "centre_eV": -2.46, "lower_mark_eV": -4.8, "upper_mark_eV": -1.0}, "Mn 3d": {"electrons_per_atom": 5.5, "centre_eV": -2.98, "lower_mark_eV": -4.8, "upper_mark_eV": -1.2}, "Ir 5d": {"electrons_per_atom": 8.1, "centre_eV": -3.24, "lower_mark_eV": -5.3, "upper_mark_eV": -1.3}, "Ga 4s": {"electrons_per_atom": 1.2, "centre_eV": -7.62, "lower_mark_eV": -9.5, "upper_mark_eV": -2.3}, "Ga 4p": {"electrons_per_atom": 2.6, "centre_eV": -4.02, "lower_mark_eV": -6.6, "upper_mark_eV": -1.1}}, "states_at_the_fermi_level_per_eV_per_atom": 0.4, "mean_states_per_eV_per_atom_in_ranges_from_the_fermi_level": {"−1.5 to 0 eV": 0.55, "−0.3 to 0 eV": 0.45, "0 to 0.3 eV": 0.3, "0 to 1.5 eV": 0.47}, "shares_at_the_fermi_level_percent": {"Cr 3d": 43, "Ir 5d": 20, "Mn 3d": 14, "Ga 4p": 13, "Ga 4s": 2, "the rest": 9}, "states_at_the_fermi_level_per_eV_per_atom_of_its_element": {"Cr 3d": 0.68, "Mn 3d": 0.23, "Ir 5d": 0.31, "Ga 4s": 0.026, "Ga 4p": 0.2}}, "structure": {"cell": {"a": 6.043}, "sites": [["Cr", "4a", 0, 0, 0], ["Mn", "4c", 0.25, 0.25, 0.25], ["Ir", "4b", 0.5, 0.5, 0.5], ["Ga", "4d", 0.75, 0.75, 0.75]], "relaxed_in": "r²SCAN", "starting_structure": "a calculated one from the Open Quantum Materials Database"}, "ground_state": {"method": "r²SCAN", "program": "our DFT code", "energy_above_hull_meV_per_atom": 0, "magnetic_order": "ferrimagnetic"}, "notes_on_the_results": {"notes": ["Within 1.5 eV of the Fermi level the density of states, per eV and atom and averaged over about 0.1 eV, is highest (1.80) at the lower end of that range. Within 1.5 eV of the Fermi level it is lowest (0.25) at +0.30 eV."]}, "run_times": {"this_property": ["Our DFT code, r²SCAN single point with density of states (4 atoms, 10×10×10 k-mesh, 19×19×19 k-mesh for the density of states, spin-polarised): 42 s on 4 vCPUs (AMD EPYC)."]}}